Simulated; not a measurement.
{"stack_from_the_bottom_up": "Ti-terminated C49 TiSi2(010) | 4 atomic planes of Ru(0001) | Ti-terminated C49 TiSi2(010)", "subject": "The electrical resistance and the adhesion of a thin crystalline layer between two conductors, as at the floor of a via in a chip's wiring.", "series": ["Conductors on both sides of 4 atomic planes of Ru(0001) (what changes is the conductor, and with it the match of the lattices)", "Liners between two crystals of Ti-terminated C49 TiSi2(010) (what changes is the liner, which is one sheet, a film of about 1 nm, or a few such films)"], "method": {"structure": "Plane-wave PAW r²SCAN in our DFT code, at 0 K, with a smooth cutoff centred on 450 eV and no spin–orbit coupling. The slab has 168 atoms and 76 Å², with vacuum beyond it and a dipole correction. Its crystals share one plane lattice, at which each bulk was relaxed along the normal. Each lead's outer planes keep that bulk's spacing, and the upper ones move as one block. The rest was relaxed with 10 k-points in the plane and 0.2 eV of Gaussian smearing, with spin. The candidate forms were ranked without spin, and only the lowest few were tried with it.", "search": "The learned potentials PET-MAD-XS and PET-MAD proposed forms, in 360 relaxations and short anneals. Those varied each crystal's translation and twin, and the number of each lead's atoms at its face (by whole formula units), which come from or go to its bulk. 2 of 2 independent searches ended within 0.01 J/m² of PET-MAD's lowest. r²SCAN relaxed 3 forms, and the lowest that kept both leads' crystals whole is given. The faces, their terminations and orientation, and the repeat were chosen, and not searched. The interfaces were kept sharp, so mixing and reaction weren't tried.", "resistance": "Landauer transmission at zero bias between two semi-infinite perfect crystals, from plane-wave PAW DFT in our DFT code, in r²SCAN, PBEsol and LAK (the meta-GGA of Lebeda, Aschebrock and Kümmel), all on one structure. The junction's potential comes from a slab of 384 atoms, with about 15 Å or more of each crystal, k-points that span 38 Å or more, a Gaussian smearing of 0.1 eV and no search for lower electronic states. Each crystal's potential comes from a bulk run of its own. The plane waves fade out smoothly around 450 eV in r²SCAN, 360 eV in PBEsol and 570 eV in LAK. The conductance per area, G, is averaged over the electrons' energies at 300 K, with the atoms at rest, and is summed over 62 inequivalent k-points in r²SCAN, on a fixed mesh of 12×10. With G₁ and G₂ the perfect crystals' ballistic conductances, the specific resistance is 1/G − (1/G₁ + 1/G₂)/2, a formula that takes the arriving electrons' directions to be randomised. 1 fΩ m² is 10⁻¹⁵ Ω m².", "adhesion": "The work of adhesion parts two materials. A bare lead is left with a perfect, pure face, for which any atoms come from or go to its bulk, and a film stays on its other side. The stack has the same layers from both ends, so only its upper side was parted. Each half keeps the stack's plane lattice, and was shaken and relaxed by r²SCAN, with no search for reconstructions. The energies are single points with 22 k-points and 0.15 eV of smearing, extrapolated to none, each with a search for lower electronic states, which tries other magnetic orders in r²SCAN only. PBEsol and RPBE use r²SCAN's structures, scaled evenly to their own mean volume of the two leads."}, "checks_and_errors": {"resistance": "This method missed its lab check. On sharp joins of 27 pairs of elemental metals, the main method differed from the resistances measured in cold, mostly sputtered multilayers by a factor of 1.8 on average, with 16 too high, and several off by over threefold. A magnet counted by a quarter of the sum of its two spins' resistances. Without the 4 pairs that mix most in those samples the mean factor was 1.6. Where two pairs' measurements differ by over 75%, it ordered them rightly 83% of the time. Through a layer of h-BN it was many orders of magnitude under the one measurement, whose transferred sheet may not have been in clean contact. We found no usable measurement for a conducting liner, a residue or a compound's join. As a second code, SIESTA with TBtrans repeated 88 of our smaller junctions in PBEsol, on the same structures and by the same formula. Of those, 53 had a liner or residue, and 81 were drawn at random. It gave no result on 2 more. It hadn't finished 2 more. Our DFT code's whole resistance differed from SIESTA's by a median 1.9%, and by at most 17%.", "adhesion": "Works of adhesion missed our lab check, on 12 similar pairs, nearly all with Cu. Clean cells at 0 K differed from the measurements, most of which were made hot, by 99% of their size on average (10 too high).", "our_tests_of_these_stacks": "In 12 stacks, longer leads with refined k-points moved the resistance by under 4%, but by 9% through graphene. In eight, denser k-points moved the work by under 1%. Relaxing 4 Å more of each lead moved the work by up to 3%, and the resistance by up to 4% in six joins and by 5, 9 and 21% through three crystalline films. In 11 such stacks drawn at random, a search of twice the effort from another seed found a form over 0.01 J/m² lower once, by 0.08 J/m². The match matters more: Mo(001) | TiN(001) | Mo(001) had about three times the resistance and twice the adhesion with Mo[100] along TiN[110], atom for atom, as with their cube axes aligned, at 8:9 cells. ", "limits": "The film has no vacancies or grain boundaries, and its atoms are at rest, so it lacks a real film's own resistivity, and its resistance needn't rise with its thickness. A real liner is often amorphous, off its formula or oxidised. A small repeat has no widely spaced misfit dislocations, and fixes the crystals' orientation and strain."}, "layers_in_r²SCAN": {"lower TiSi2": {"crystal": "C49", "axes_of_its_indices_A": [3.5, 13.5, 3.6], "surface_cells": 6, "principal_strains_in_the_plane_percent": [1.2, -1.0], "strain_along_the_normal_percent": -0.1}, "Ru": {"crystal": "hcp", "surface_cells": 12, "principal_strains_in_the_plane_percent": [2.0, -2.4], "height_from_its_lowest_atom_to_its_highest_A": 7.12, "mean_and_largest_distance_of_an_atom_from_its_crystal's_site_A": [0.08, 0.36], "least_angle_between_its_closest_rows_and_those_of_the_crystal_below_deg": 13}, "upper TiSi2": {"crystal": "C49", "axes_of_its_indices_A": [3.5, 13.5, 3.6], "surface_cells": 6, "principal_strains_in_the_plane_percent": [1.2, -1.0], "strain_along_the_normal_percent": -0.1, "least_angle_between_its_closest_rows_and_those_of_the_crystal_below_deg": 13}, "atoms_added_to_the_lower_and_the_upper_lead's_perfect_face": [0, 0]}, "resistance": {"by_method": {"r²SCAN": {"specific_resistance_fOhm_m2": 11.4, "conductance_per_fOhm_m2": 0.06233, "perfect_crystal's_ballistic_conductance_per_fOhm_m2": 0.216, "percent_of_channels_reflected": 71.2, "change_in_the_resistance_on_every_other_k_point_percent": -4.8}, "PBEsol": {"specific_resistance_fOhm_m2": 10.7, "conductance_per_fOhm_m2": 0.06621, "perfect_crystal's_ballistic_conductance_per_fOhm_m2": 0.228, "percent_of_channels_reflected": 71.0, "change_in_the_resistance_on_every_other_k_point_percent": -1.7}, "LAK": {"specific_resistance_fOhm_m2": 11.7, "conductance_per_fOhm_m2": 0.06107, "perfect_crystal's_ballistic_conductance_per_fOhm_m2": 0.216, "percent_of_channels_reflected": 71.8, "program's_estimate_of_the_k_sum's_error_in_the_conductance_percent": 0.8}}, "range_across_methods_as_percent_of_their_mean": 9.1, "what_it_adds_to_a_via_of_10_by_10_nm_in_r²SCAN_ohm": 114}, "adhesion": {"Ru | upper TiSi2": {"work_of_adhesion_J_m2": {"r²SCAN": 3.94, "PBEsol": 4.28, "RPBE": 3.36}, "work_functions_of_the_parted_faces_in_r²SCAN_eV": {"lower half": 5.0, "upper half": 3.37}}}, "with_copper_for_comparison": {"Cu(111) | 4 atomic planes of Ru(0001) | Cu(111)": {"specific_resistance_fOhm_m2": {"r²SCAN": 1.09, "PBEsol": 1.11, "LAK": 1.06}, "work_of_adhesion_J_m2": {"r²SCAN": 3.29, "PBEsol": 3.53, "RPBE": 2.54}}}, "bonds_and_charges_in_r²SCAN": {"lower TiSi2 | Ru": {"spacing_of_the_two_first_layers_A": 2.12, "their_ranges_of_heights_A": [0.19, 0.47], "pairs_of_the_two_materials": {"Si-Ru": {"shortest_A": 2.42, "within_3.07_A": {"per_nm2": 17.2, "mean_A": 2.6}}, "Ti-Ru": {"shortest_A": 2.42, "within_3.48_A": {"per_nm2": 29.1, "mean_A": 2.8}}}, "atoms_at_the_interface": {"lower TiSi2": {"Ti": {"atoms": 6, "mean_bader_charge_e": 1.28, "mean_hirshfeld_moment_muB": -0.01}, "Si": {"atoms": 2, "mean_bader_charge_e": -0.45, "mean_hirshfeld_moment_muB": 0.0}}, "Ru": {"Ru": {"atoms": 12, "mean_bader_charge_e": -0.26, "mean_hirshfeld_moment_muB": 0.0}}}}, "Ru | upper TiSi2": {"spacing_of_the_two_first_layers_A": 2.12, "their_ranges_of_heights_A": [0.47, 0.19], "pairs_of_the_two_materials": {"Ru-Si": {"shortest_A": 2.42, "within_3.07_A": {"per_nm2": 17.2, "mean_A": 2.6}}, "Ru-Ti": {"shortest_A": 2.42, "within_3.48_A": {"per_nm2": 29.1, "mean_A": 2.8}}}, "atoms_at_the_interface": {"Ru": {"Ru": {"atoms": 12, "mean_bader_charge_e": -0.26, "mean_hirshfeld_moment_muB": 0.0}}, "upper TiSi2": {"Ti": {"atoms": 6, "mean_bader_charge_e": 1.28, "mean_hirshfeld_moment_muB": -0.01}, "Si": {"atoms": 2, "mean_bader_charge_e": -0.45, "mean_hirshfeld_moment_muB": 0.0}}}}, "the leads' deeper relaxed planes": {"lower TiSi2": {"Si": {"atoms": 18, "mean_bader_charge_e": -0.64, "mean_hirshfeld_moment_muB": 0.0}, "Ti": {"atoms": 6, "mean_bader_charge_e": 1.28, "mean_hirshfeld_moment_muB": 0.0}}, "upper TiSi2": {"Si": {"atoms": 18, "mean_bader_charge_e": -0.64, "mean_hirshfeld_moment_muB": 0.0}, "Ti": {"atoms": 6, "mean_bader_charge_e": 1.28, "mean_hirshfeld_moment_muB": 0.0}}}, "net_bader_charge_e_per_nm2": {"lower TiSi2": 3.9, "Ru": -7.8, "upper TiSi2": 3.9}}, "notes": ["r²SCAN found moments of up to 1.2 μB in the stack, 1.2 μB in the lower half and 1.2 μB in the upper half, counting the slab's far faces.", "PBEsol found moments of up to 0.3 μB in the stack, 0.3 μB in the lower half and 0.4 μB in the upper half, counting the slab's far faces.", "RPBE found moments of up to 0.9 μB in the stack, 0.9 μB in the lower half and 0.9 μB in the upper half, counting the slab's far faces."], "structure": {"about": "The relaxed slab. Its first 24 atoms and its next 24 are perfect crystal, which the lower and the upper lead continue.", "cell_A": [[7.9734, 0.0, 0.0], [-2.9546, 9.4861, 0.0], [0.0, 0.0, 43.0]], "atoms_A": [["Ti", -2.216, 7.115, 9.287], ["Ti", 2.412, 0.791, 9.287], ["Ti", 4.085, 3.953, 9.287], ["Ti", 0.934, 5.534, 9.287], ["Ti", 2.607, 8.696, 9.287], ["Ti", -0.739, 2.372, 9.287], ["Si", 0.196, 7.905, 8.68], ["Si", 4.823, 1.581, 8.68], ["Si", -1.477, 4.743, 8.68], ["Si", 3.346, 6.324, 8.68], ["Si", 0.0, 0.0, 8.68], ["Si", 1.673, 3.162, 8.68], ["Si", -0.641, 6.324, 7.107], ["Si", 3.987, 0.0, 7.107], ["Si", 5.66, 3.162, 7.107], ["Si", 2.509, 4.743, 7.107], ["Si", 4.182, 7.905, 7.107], ["Si", 0.836, 1.581, 7.107], ["Ti", 1.771, 7.115, 6.5], ["Ti", 6.398, 0.791, 6.5], ["Ti", 0.098, 3.953, 6.5], ["Ti", 4.921, 5.534, 6.5], ["Ti", -1.379, 8.696, 6.5], ["Ti", 3.248, 2.372, 6.5], ["Ti", 2.266, 6.381, 33.281], ["Ti", 6.894, 0.057, 33.281], ["Ti", 0.593, 3.219, 33.281], ["Ti", 5.417, 4.8, 33.281], ["Ti", -0.884, 7.962, 33.281], ["Ti", 3.744, 1.638, 33.281], ["Si", -0.145, 5.59, 33.888], ["Si", 1.528, 8.752, 33.888], ["Si", 6.155, 2.428, 33.888], ["Si", 3.005, 4.009, 33.888], ["Si", 4.678, 7.171, 33.888], ["Si", 1.332, 0.847, 33.888], ["Si", 0.691, 7.171, 35.461], ["Si", 5.319, 0.847, 35.461], ["Si", -0.982, 4.009, 35.461], ["Si", 3.841, 5.59, 35.461], ["Si", -2.459, 8.752, 35.461], ["Si", 2.168, 2.428, 35.461], ["Ti", -1.72, 6.381, 36.068], ["Ti", 2.907, 0.057, 36.068], ["Ti", 4.58, 3.219, 36.068], ["Ti", 1.43, 4.8, 36.068], ["Ti", 3.103, 7.962, 36.068], ["Ti", -0.243, 1.638, 36.068], ["Ti", 4.11, 8.014, 15.907], ["Ti", 0.914, 1.421, 15.955], ["Ti", 2.673, 4.751, 15.935], ["Ti", -0.55, 6.206, 15.885], ["Ti", 3.827, 0.013, 15.929], ["Ti", 5.568, 3.303, 15.948], ["Si", -1.423, 8.529, 15.838], ["Si", 3.24, 2.376, 15.307], ["Si", 4.985, 5.689, 15.839], ["Si", 1.773, 7.122, 15.717], ["Si", 6.261, 0.899, 16.073], ["Si", 0.226, 3.834, 16.052], ["Si", -2.214, 7.115, 13.946], ["Si", 2.371, 0.711, 13.883], ["Si", 4.119, 4.035, 13.881], ["Si", 0.987, 5.471, 14.024], ["Si", 2.567, 8.763, 14.039], ["Si", -0.739, 2.367, 14.17], ["Ti", 0.199, 7.864, 13.27], ["Ti", 4.804, 1.61, 13.259], ["Ti", -1.453, 4.742, 13.273], ["Ti", 3.349, 6.371, 13.274], ["Ti", 7.952, -0.002, 13.276], ["Ti", 1.687, 3.133, 13.255], ["Si", -0.634, 6.316, 11.311], ["Si", 3.982, -0.005, 11.312], ["Si", 5.67, 3.17, 11.313], ["Si", 2.515, 4.749, 11.313], ["Si", 4.178, 7.914, 11.309], ["Si", 0.826, 1.574, 11.313], ["Si", -1.385, 8.688, 11.285], ["Si", 3.248, 2.372, 11.268], ["Si", 4.928, 5.542, 11.285], ["Si", 1.771, 7.115, 11.286], ["Si", 6.391, 0.798, 11.292], ["Si", 0.106, 3.946, 11.292], ["Ru", 1.779, 4.738, 18.183], ["Ru", -0.869, 4.756, 18.113], ["Ru", 4.467, 4.739, 18.108], ["Ru", 3.051, 7.084, 18.058], ["Ru", 0.441, 7.2, 18.038], ["Ru", -2.205, 7.102, 17.915], ["Ru", 7.345, 0.034, 18.109], ["Ru", 4.707, 0.02, 18.189], ["Ru", 2.027, 0.02, 18.115], ["Ru", 0.587, 2.415, 18.186], ["Ru", 5.934, 2.348, 18.189], ["Ru", 3.248, 2.386, 17.723], ["Ru", 3.15, 5.556, 20.227], ["Ru", 0.465, 5.621, 20.247], ["Ru", 5.792, 5.594, 20.212], ["Ru", 4.428, 7.908, 20.211], ["Ru", 1.771, 7.94, 20.244], ["Ru", -0.903, 7.92, 20.193], ["Ru", 0.69, 0.8, 20.251], ["Ru", 6.003, 0.819, 20.3], ["Ru", 3.335, 0.837, 20.223], ["Ru", 1.949, 3.164, 20.212], ["Ru", -0.756, 3.207, 20.27], ["Ru", 4.561, 3.181, 20.222], ["Ru", 1.825, 4.771, 22.267], ["Ru", -0.836, 4.79, 22.316], ["Ru", 4.492, 4.753, 22.344], ["Ru", 3.102, 7.136, 22.324], ["Ru", 0.445, 7.169, 22.357], ["Ru", -2.197, 7.157, 22.375], ["Ru", 4.408, 9.455, 22.321], ["Ru", 4.678, 0.034, 22.34], ["Ru", 2.035, -0.004, 22.356], ["Ru", 0.61, 2.383, 22.297], ["Ru", 5.878, 2.426, 22.355], ["Ru", 3.266, 2.409, 22.345], ["Ru", 3.12, 5.57, 24.378], ["Ru", 0.483, 5.557, 24.459], ["Ru", 5.801, 5.571, 24.452], ["Ru", 4.431, 7.876, 24.53], ["Ru", 1.822, 7.993, 24.509], ["Ru", -0.895, 7.974, 24.652], ["Ru", 0.723, 0.834, 24.455], ["Ru", 6.048, 0.853, 24.384], ["Ru", 3.36, 0.851, 24.459], ["Ru", 1.893, 3.243, 24.379], ["Ru", -0.733, 3.176, 24.382], ["Ru", 4.579, 3.204, 24.845], ["Ti", 4.001, 5.577, 26.639], ["Ti", -2.55, 8.871, 26.683], ["Ti", 2.26, 2.287, 26.62], ["Ti", -1.059, 4.169, 26.613], ["Ti", 0.763, 7.062, 26.661], ["Ti", 5.154, 0.84, 26.633], ["Si", 1.567, 4.691, 26.494], ["Si", 3.1, 7.954, 26.851], ["Si", -0.372, 1.757, 26.515], ["Si", 4.588, 3.215, 27.26], ["Si", -1.677, 6.548, 26.729], ["Si", -0.112, 9.387, 26.728], ["Si", 2.306, 6.313, 28.529], ["Si", 6.841, 0.119, 28.544], ["Si", 0.593, 3.223, 28.397], ["Si", 5.457, 4.88, 28.685], ["Si", -0.886, 7.962, 28.621], ["Si", 3.709, 1.555, 28.686], ["Ti", -0.124, 5.592, 29.292], ["Ti", 1.525, 8.706, 29.294], ["Ti", 6.141, 2.457, 29.312], ["Ti", 3.024, 3.98, 29.309], ["Ti", 4.674, 7.212, 29.298], ["Ti", 1.308, 0.848, 29.295], ["Si", 0.696, 7.163, 31.258], ["Si", 5.313, 0.841, 31.254], ["Si", -0.971, 4.017, 31.254], ["Si", 3.846, 5.596, 31.256], ["Si", -2.466, 8.76, 31.257], ["Si", 2.158, 2.42, 31.255], ["Si", 1.437, 4.792, 31.275], ["Si", 3.102, 7.961, 31.282], ["Si", -0.251, 1.645, 31.275], ["Si", 4.58, 3.219, 31.3], ["Si", -1.715, 6.389, 31.283], ["Si", 2.9, 0.048, 31.283]]}, "run_times": ["r²SCAN relaxation of a bulk crystal, in our DFT code, 2 runs (6 atoms): 19 to 31 s each on 16 vCPUs (AMD EPYC, AMD EPYC 9755).", "r²SCAN relaxation of a bulk crystal, in our DFT code (2 atoms): 7 s on 8 vCPUs (AMD EPYC).", "r²SCAN relaxation of the bulk crystals on their common plane lattice, in our DFT code (6 atoms): 93 s on 16 vCPUs (AMD EPYC).", "search for the stack's forms with the learned potentials PET-MAD-XS and PET-MAD, 2 runs (168 atoms): 1,180 to 1,274 s each on 16 vCPUs (AMD EPYC).", "r²SCAN relaxation of the stack, in our DFT code, 4 runs (168 atoms): 22 to 60 s each on one H100.", "r²SCAN single point, in our DFT code, 2 runs (168 atoms): 139 to 161 s each on one H100.", "r²SCAN relaxation of one of the parted halves, in our DFT code, 2 runs (108 atoms): 216 to 218 s each on 32 vCPUs (Intel Xeon).", "r²SCAN single point, in our DFT code, 2 runs (108 atoms): 1,586 to 3,703 s each on 32 vCPUs (Intel Xeon).", "PBEsol relaxation of a bulk crystal, in our DFT code, 2 runs (6 atoms): 28 to 54 s each on 16 vCPUs (AMD EPYC, Intel Xeon).", "PBEsol single point, in our DFT code, 2 runs (108 to 168 atoms): 45 to 47 s each on one H100.", "RPBE relaxation of a bulk crystal, in our DFT code, 2 runs (6 atoms): 32 to 84 s each on 16 vCPUs (Intel Xeon).", "RPBE single point, in our DFT code (108 atoms): 735 s on 32 vCPUs (Intel Xeon).", "r²SCAN relaxation of one of the parted halves, in our DFT code, 2 runs (60 atoms): 77 to 128 s each on 16 vCPUs (AMD EPYC).", "r²SCAN single point, in our DFT code, 2 runs (60 atoms): 994 to 1,089 s each on 16 vCPUs (AMD EPYC).", "PBEsol single point, in our DFT code (60 atoms): 405 s on 16 vCPUs (AMD EPYC).", "RPBE single point, in our DFT code (60 atoms): 362 s on 16 vCPUs (Intel Xeon).", "RPBE single point, in our DFT code (168 atoms): 37 s on one H100.", "r²SCAN transmission in our DFT code (384 atoms): 228 s on one H100.", "PBEsol transmission in our DFT code (384 atoms): 173 s on one H100.", "LAK transmission in our DFT code, 2 runs (384 atoms): 339 to 5,792 s each on one H100."]}